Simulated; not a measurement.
{"formula": "Li3Cr3TiO8", "space_group": "R-3m", "property": "altermagnetism and spin splitting", "method": {"name": "r²SCAN+U (U = 1 eV on Cr and 1.4 eV on Ti)", "program": "dft", "known_error": "Its classing of a given order agreed with a second analysis for all 137 antiferromagnets in our tests, so it is as sure as the calculated order and structure."}, "notes": ["These values belong to the calculated collinear order, which may well not be the real one, and another order would have others.", "The remaining notes are on the crystal's structure and ground state.", "In our tests on oxides, the gap in r²SCAN with a U missed measured ones by 0.5 eV on average, and was about as often too wide as too narrow.", "r²SCAN+U can choose the wrong magnetic order, or give one to a crystal that really has none."], "caution": "The crystal's structure or ground state is in some doubt; see the notes after the results.", "values": {"is_altermagnet": false, "largest_spin_moment_within_a_sphere_μB": 2.43}, "structure": {"cell": {"a": 5.832, "c": 14.541}, "sites": [["Li", "9d", 0.5, 0, 0.5], ["Cr", "9e", 0.5, 0, 0], ["Ti", "3a", 0, 0, 0], ["O", "6c", 0, 0, 0.2588], ["O", "18h", 0.1623, 0.8377, 0.0725]], "relaxed_in": "r²SCAN+U (U = 1 eV on Cr and 1.4 eV on Ti)", "starting_structure": "a calculated one from the Materials Project"}, "ground_state": {"method": "r²SCAN+U", "program": "dft", "energy_above_hull_meV_per_atom": 45, "magnetic_order": "antiferromagnetic"}, "notes_on_the_results": {"notes": ["In the calculated order, spins are opposed in 2/3 of the Cr–Cr pairs at 2.92 Å. The real crystal's pattern can be another.", "It isn't an altermagnet, since a translation takes one spin's atoms to the other's, which makes the two spins' bands the same at every k-point. None of the orders that were searched is one.", "The remaining notes are on the crystal's structure and ground state.", "In its magnetic order, a distortion shifts atoms by up to 0.02 Å, which is averaged out in the structure that is given."]}}